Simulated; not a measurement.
{"formula": "CsMnInBr4", "space_group": "P2_1/m", "property": "magnetic ground state among collinear orders", "method": {"name": "r²SCAN+U+rVV10 (U = 1.7 eV on Mn)", "program": "dft", "known_error": "On oxides and halides with a U in our tests, it told rightly whether a magnet has a net moment or is an antiferromagnet in 158 of 184, missed measured ordered moments by 0.3 μB on average, and gave an order to 10 of 11 that really have none. Its competing phases and elements may have used any of our builds. Put on one zero, their energies agreed within 0.13 meV per atom in nine of ten, but about one magnetic run in fifty ended in another state."}, "notes": ["The moments are spins alone, and a site's is that within a sphere whose radius is about 0.4 of its atom's shortest bond.", "In our tests on five chlorides and bromides, the gap in r²SCAN with a U was up to 1.5 eV too narrow."], "caution": "Some of these results are doubtful; see the notes after them.", "values": {"magnetic_order": "antiferromagnetic", "kind_of_order_is_decided_in_this_method": true, "net_moment_μB_per_formula_unit": 0.0, "site_moments_μB": {"Mn": [4.38, -4.38]}, "list_of_orders": [{"order": "the ground state's order (spins opposed in all of the Mn–Mn pairs at 5.92 Å, none at 6.51 Å and all at 6.98 Å)", "energy_meV_per_magnetic_atom": -1.6}, {"order": "spins opposed in half of the Mn–Mn pairs at 5.92 Å, none at 6.51 Å and half at 6.98 Å", "energy_meV_per_magnetic_atom": -1.2}, {"order": "spins opposed in none of the Mn–Mn pairs at 5.92 Å, all at 6.51 Å and all at 6.98 Å", "energy_meV_per_magnetic_atom": -1.2}, {"order": "spins opposed in half of the Mn–Mn pairs at 5.92 Å, all at 6.51 Å and half at 6.98 Å", "energy_meV_per_magnetic_atom": -1.1}, {"order": "parallel spins", "energy_meV_per_magnetic_atom": 0}]}, "structure": {"cell": {"a": 6.508, "b": 7.603, "c": 10.812, "beta": 115}, "sites": [["Cs", "2e", 0.1828, 0.25, 0.4146], ["Mn", "2e", 0.6861, 0.25, 0.7984], ["In", "2e", 0.3514, 0.25, 1.0055], ["Br", "2e", 0.8685, 0.25, 0.6386], ["Br", "2e", 0.9092, 0.25, 0.0535], ["Br", "4f", 0.5643, 0.0166, 0.2638]], "relaxed_in": "r²SCAN+U+rVV10 (U = 1.7 eV on Mn)", "starting_structure": "a calculated one from the Alexandria database"}, "ground_state": {"method": "r²SCAN+U+rVV10", "program": "dft", "energy_above_hull_meV_per_atom": 57}, "notes_on_the_results": {"notes": ["By their coarse meshes of k-points, the list's energies can be several meV off.", "The crystal's relaxation moved far from the starting structure.", "Spins are opposed in all of the Mn–Mn pairs at 5.92 Å and in none at 6.51 Å. The spins form alternating (001) layers, 4.0 to 5.8 Å apart.", "This is the lowest state found from 15 collinear starts. The list's distances and energies, per Mn, are from rougher runs with fewer k-points, on the structure relaxed from parallel spins. With the full k-points, and relaxed only where that promised a gain, this state lies 1.5 meV per Mn below parallel spins. Relaxing this order promised next to no gain, so its structure is the one to which the parallel start relaxed. The list leaves out further states, from −1.1 up."]}}